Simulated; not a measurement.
{"formula": "Ti3Ni4Bi4", "space_group": "I-42m", "property": "dielectric response", "method": {"name": "r²SCAN perturbation theory, at 0 K", "program": "dft", "known_error": "In our tests of r²SCAN on salts of Pb or Bi, without spin–orbit coupling, the static permittivity was typically 17% from the measured one and up to 68% (12 crystals), and the electronic permittivity was typically 26% too low where it was over 10 (6 crystals)."}, "notes": ["The indices and the reflectance, at normal incidence, hold well below the gap and above the vibrations, and the polarisability is by Clausius and Mossotti's relation. A single permittivity is a mean over directions, and the single index and the reflectance follow from the mean electronic permittivity. The principal indices are listed lowest first, and the birefringence is their spread.", "Tensors have x along a and y in the plane of a and b, and a Born tensor is that of the atom at its site's listed position, with a row for each direction of the field. An element's sites are numbered in the structure's order.", "The listed frequencies are harmonic, at Γ and transverse, with each degenerate set given once. Stability away from Γ wasn't calculated.", "The static permittivity is for a cell that keeps its shape, so it leaves out any part from a piezoelectric strain.", "The remaining notes are on the crystal's structure and ground state.", "Without spin–orbit coupling, the gap in r²SCAN of a compound of Pb, Bi or Po can be far wider than the real one, as it is in PbTe and Bi₂Te₃."], "caution": "Some of these results are doubtful; see the notes after them.", "structure": {"cell": {"a": 6.024, "c": 11.875}, "sites": [["Ti", "2a", 0, 0, 0], ["Ti", "4d", 0, 0.5, 0.25], ["Ni", "8i", 0.2308, 0.2308, 0.1303], ["Bi", "4c", 0, 0.5, 0], ["Bi", "4e", 0, 0, 0.2702]], "relaxed_in": "r²SCAN", "starting_structure": "a calculated one from the Open Quantum Materials Database"}, "values": {"static_permittivity": 28.9, "electronic_permittivity": 23.2, "ionic_permittivity": 5.7, "refractive_index": 4.82, "principal_refractive_indices": [4.766, 4.846, 4.846], "birefringence": 0.08, "reflectance_below_the_gap": 0.431, "electronic_polarisability_Å3_per_formula_unit": 45.3, "static_permittivity_tensor": [[29.2, 0, 0], [0, 29.2, 0], [0, 0, 28.3]], "electronic_permittivity_tensor": [[23.5, 0, 0], [0, 23.5, 0], [0, 0, 22.7]], "born_charges_e": [{"site": "Ti1", "mean": 2.77, "tensor": [[2.98, 0, 0], [0, 2.98, 0], [0, 0, 2.34]]}, {"site": "Ti2", "mean": 2.47, "tensor": [[2.44, 0.44, 0], [-0.44, 2.44, 0], [0, 0, 2.54]]}, {"site": "Ni", "mean": -3.5, "tensor": [[-3.51, 0.37, -0.08], [0.37, -3.51, -0.08], [-0.55, -0.55, -3.47]]}, {"site": "Bi1", "mean": 1.48, "tensor": [[1.83, 0, 0], [0, 1.27, 0], [0, 0, 1.36]]}, {"site": "Bi2", "mean": 1.65, "tensor": [[1.54, -0.02, 0], [-0.02, 1.54, 0], [0, 0, 1.88]]}], "infrared_active_frequencies_cm-1": [78, 91, 94, 98, 181, 182, 189, 217, 223, 225, 233, 239, 251, 256], "permittivity_that_each_adds": [0.1, 0.0, 0.07, 0.01, 0.22, 0.43, 0.11, 0.0, 0.39, 0.5, 1.79, 0.09, 0.75, 1.25], "other_optical_frequencies_cm-1": [82, 108, 189, 212, 221, 231, 240], "highest_polar_longitudinal_frequency_cm-1": 272}, "ground_state": {"method": "r²SCAN", "program": "dft", "energy_above_hull_meV_per_atom": 0, "magnetic_order": "none"}, "notes_on_the_results": {"notes": ["The k-mesh may be coarse for the vibrations. It wasn't refined further, since a small error in their forces would change the static permittivity by under 4%.", "The least direct gap is only 0.97 eV in r²SCAN, whose gaps are usually too narrow, and spin–orbit coupling is left out, so the electronic permittivity and the figures that follow from it may be far off.", "Of the 5.70 that the ions add to the mean permittivity, 1.79 comes from the vibration at 233 cm⁻¹ (kinetic energy 67% Ti and 27% Ni), 1.25 from that at 256 cm⁻¹ (63% Ti and 31% Ni) and 0.75 from that at 251 cm⁻¹ (54% Ti and 41% Ni). The lowest vibration that adds 0.1 or more is at 78 cm⁻¹ (90% Bi), and adds 0.10. The polar vibrations' mean frequency, weighted by what each adds and taken over inverse squares, is 208 cm⁻¹.", "The lowest optical vibration's kinetic energy is 90% Bi, and the highest one's 63% Ti and 31% Ni."]}, "run_times": {"this_property": ["r²SCAN DFPT Γ-point phonons, permittivity and Born charges with their ground state (11 atoms, 5×5×5 k-mesh, further k-points of its own for the field's response): 96 s on 16 vCPUs (Intel Xeon)."]}}